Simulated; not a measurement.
{"formula": "WN2", "space_group": "Fd-3m", "property": "second-order optical susceptibility", "method": {"name": "the symmetry of the structure as r²SCAN relaxed it, within 0.03 Å", "program": "dft", "known_error": "It is exact for that structure, but the relaxation can lose a weak distortion, and can't find one that the starting structure's symmetry forbids."}, "notes": ["The values leave out spin–orbit coupling."], "caution": "The crystal's structure or ground state is in some doubt; see the notes after the results.", "structure": {"origin_choice": 2, "cell": {"a": 8.504}, "sites": [["W", "8a", 0.125, 0.125, 0.125], ["N", "16c", 0, 0, 0]], "relaxed_in": "r²SCAN", "starting_structure": "a calculated one from the Materials Project"}, "values": {"powder_d_pm_per_V": 0.0, "largest_d_with_pump_and_harmonic_polarised_alike_pm_per_V": 0.0}, "ground_state": {"method": "r²SCAN", "program": "dft", "energy_above_hull_meV_per_atom": 166, "magnetic_order": "none"}, "notes_on_the_results": {"notes": ["It is zero, since the crystal has an inversion centre.", "The remaining notes are on the crystal's structure and ground state.", "The crystal's relaxation moved far from the starting structure.", "The crystal's relaxation began in space group I-42d with 6 atoms in the primitive cell, and ended within 0.03 Å of the higher symmetry of space group Fd-3m.", "Another structure of this formula, one from the Materials Project in space group P6_3/mmc, lies 59 meV per atom below the crystal.", "At its size, the gap in r²SCAN is typically 20 to 40% too narrow, by our tests, and can be under half the real one."]}}